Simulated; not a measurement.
{"formula": "CaPtP2O7", "space_group": "Imma", "property": "relaxed structure and formation energy", "method": {"name": "r²SCAN", "program": "dft", "known_error": "On oxides and halides in our tests, it missed measured formation enthalpies by 0.07 eV per atom and volumes by 1% on average. Its competing phases and elements may have used any of our builds. Put on one zero, their energies agreed within 0.13 meV per atom in nine of ten, but about one magnetic run in fifty ended in another state."}, "notes": ["A learned potential took the relaxation's first steps, and DFT finished it. No distortion of lower symmetry was looked for, except any that an order of spins or orbitals brings, so the crystal may be unstable against one.", "The values with spin–orbit coupling rest on a further run, with no atom moved. All the others leave it out.", "The hull is built from a list of measured and predicted phases of these elements, in the same method. Most of those were relaxed by a learned potential and then loosely by DFT, which in a few left the potential's cell as it was.", "In our tests the cohesive energies of 22 transition metals missed by 0.4 eV per atom on average, and a compound carries its elements' errors in proportion.", "A label such as O1 counts that element's sites, in the structure's order.", "The formation energy is relative to fcc Ca, fcc Pt, black P (measured enthalpies usually start from red P or else from white P, which lies higher) and O₂ molecules."], "caution": "Some of these results are doubtful; see the notes after them.", "values": {"formation_energy_eV_per_atom": -2.309, "energy_above_hull_meV_per_atom": 9, "cohesive_energy_eV_per_atom": 5.44, "band_gap_eV": 0.73, "gap_is_direct": false, "least_direct_gap_eV": 0.75, "density_g_per_cm3": 4.87, "volume_Å3_per_atom": 12.68, "magnetic_order": "none", "formation_energy_with_spin_orbit_eV_per_atom": -2.309, "band_gap_with_spin_orbit_eV": 0.75, "least_direct_gap_with_spin_orbit_eV": 0.77, "dimensions_of_bonding": 3, "is_polar": false, "nearest_neighbours_Å": {"P–O": 1.48, "Pt–O": 2.04, "Ca–O": 2.27}, "neighbours": {"Ca": "6 O (2 at 2.27 and 4 at 2.47 Å) [CaO₆ octahedron, angles 86 to 94°]", "Pt": "4 O at 2.04 Å and 2 Pt at 2.97 Å [PtO₄ square]", "P": "4 O (1 at 1.48, 2 at 1.55 and 1 at 1.61 Å)", "O1": "2 P at 1.61 Å (126° apart)", "O2": "1 P at 1.48 Å and 1 Ca at 2.27 Å", "O3": "1 P at 1.55 Å, 1 Pt at 2.04 Å (P–O–Pt 116°) and 1 Ca at 2.47 Å"}, "shortest_distances_of_other_pairs_Å": {"Ca–Pt": 4.0}, "lowest_mixture_of_other_formulas": [{"formula": "CaP2O6", "space_group": "Cc", "share_of_atoms": 0.818, "formation_energy_eV_per_atom": -2.721}, {"formula": "Pt3O4", "space_group": "Pm-3n", "share_of_atoms": 0.159, "formation_energy_eV_per_atom": -0.575, "structure_is_from": "the Materials Project"}, {"formula": "Pt", "share_of_atoms": 0.023}], "energy_above_that_mixture_meV_per_atom": 9}, "structure": {"cell": {"a": 5.938, "b": 12.95, "c": 7.252}, "sites": [["Ca", "4a", 0, 0, 0], ["Pt", "4c", 0.25, 0.25, 0.25], ["P", "8h", 0, 0.1392, 0.561], ["O", "4e", 0, 0.25, 0.6608], ["O", "8h", 0, 0.0574, 0.7037], ["O", "16j", 0.2178, 0.1361, 0.4434]], "relaxed_in": "r²SCAN", "before_relaxation": {"source": "a guess, made by putting other elements into another crystal's structure, and relaxing or resizing it with learned potentials", "space_group": "Pnma", "cell": {"a": 13.123, "b": 5.829, "c": 7.296}, "sites": [["Ca", "4c", 0.2492, 0.25, 0.2511], ["Pt", "4a", 0, 0, 0], ["P", "4c", 0.1112, 0.25, 0.6898], ["P", "4c", 0.3929, 0.25, 0.8149], ["O", "4c", 0.0027, 0.25, 0.5867], ["O", "4c", 0.1933, 0.25, 0.5505], ["O", "4c", 0.3125, 0.25, 0.9572], ["O", "8d", 0.1107, 0.5291, 0.1959], ["O", "8d", 0.1135, 0.0297, 0.8095]]}}, "notes_on_the_results": {"notes": ["The crystal's relaxation began in space group Pnma with 44 atoms in the primitive cell, and ended within 0.03 Å of the higher symmetry of space group Imma.", "Through its 6 O, Ca shares corners with 4 Pt and 6 P. Through its 4 O, Pt shares corners with 4 Ca and 4 P. Through its 4 O, P shares corners with 3 Ca, 2 Pt and 1 P (P–O–P 126°).", "No other structure of this formula was found to lie lower.", "No moments survive from a start with parallel spins.", "The band gap is indirect, from the zone-boundary point k = (0, 1, 0) to the zone-boundary point k = (0, 0.5, 0.5). The least direct gap lies at the zone-boundary point k = (0, 0.5, 0.5). Here k is in the reciprocal axes of the conventional cell.", "In our tests on compounds of Rh, Ir, Pd, Pt or Au with oxygen or a halogen, so narrow a gap in r²SCAN was typically 45 to 65% narrower than HSE06's, which may itself be too wide."]}, "run_times": {"relaxation_and_ground_state": ["The learned potential PET-MAD, first guess at the structure, which DFT may not use (44 atoms): 25 s on 4 vCPUs (AMD EPYC).", "r²SCAN single point, 3 runs: from 10 s (22 atoms, 192 k-points) to 23 s (44 atoms, 96 k-points) on 16 vCPUs (AMD EPYC), summing to 50 s.", "r²SCAN single point, 3 runs (22 atoms): from 16 s (135 k-points) to 19 s (32 k-points, spin-polarised) on 4 vCPUs (AMD EPYC), summing to 51 s.", "r²SCAN relaxation, 3 runs: from 9 s (22 atoms, 72 k-points, 2 steps) to 32 s (44 atoms, 40 k-points, 8 steps) on 16 vCPUs (AMD EPYC), summing to 66 s.", "r²SCAN single point with band energies, 2 runs (22 atoms, 96 k-points): 9 s (bands at 21 k-points) and 16 s (bands at 97 k-points) on 16 vCPUs (AMD EPYC).", "r²SCAN+SOC single point with band energies (22 atoms, 48 k-points, bands at 10 k-points): 15 s on 16 vCPUs (AMD EPYC).", "Together these used 47 vCPU-minutes."]}}